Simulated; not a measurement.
{"formula": "Ca6CuZn2", "space_group": "Immm", "property": "orbital make-up of the electronic states", "method": {"name": "r²SCAN, with Löwdin's projections of the states", "program": "our DFT code", "known_error": "In our tests on 61 crystals, our DFT code and VASP agreed within 0.05 eV on a centre and 1 point on a share nine times in ten, but another choice of orbitals often changes a share by 10 to 60% of itself, and typically moves a centre by 0.1 eV, or by 0.3 for an early metal's d and 0.7 for a metal's p."}, "notes": ["Our DFT code projects the states on free atoms' orbitals, made orthogonal by Löwdin's method, and our own script averages over energy, so counts and shares are approximate."], "caution": "Some of these results are doubtful; see the notes after them.", "structure": {"cell": {"a": 10.228, "b": 10.103, "c": 10.632}, "sites": [["Ca", "8l", 0, 0.3104, 0.3349], ["Ca", "8m", 0.1846, 0, 0.2578], ["Ca", "8n", 0.1715, 0.2629, 0], ["Cu", "2a", 0, 0, 0], ["Cu", "2c", 0.5, 0.5, 0], ["Zn", "4e", 0.326, 0, 0], ["Zn", "4j", 0.5, 0, 0.3852]], "relaxed_in": "r²SCAN", "starting_structure": "a calculated one from the Alexandria database"}, "values": {"filled_shells": null, "shares_at_the_fermi_level_percent": null}, "ground_state": {"method": "r²SCAN", "program": "our DFT code", "energy_above_hull_meV_per_atom": 74, "magnetic_order": "ferromagnetic"}, "notes_on_the_results": {"notes": ["A run for this analysis departs from the ground state's: a moment differs by 0.28 μB. So one of the two isn't converged, or they are in different states. For that reason its figures, which follow, don't count as the crystal's values. Filled states per atom, of the shells that this analysis covers, with their centre, and in brackets their mean energies around the 10% and the 90% mark: Cu 3d, 9.9 electrons at −2.51 eV (−2.63 to −2.35); Zn 3d, 10.0 electrons at −7.35 eV (−7.58 to −7.14). Energies are from the Fermi level, and states are counted down to −12 eV, or −17 for Zn 3d. A shell may have gaps between its marks, and a little weight in a distant band can pull either one far out.", "A run for this analysis departs from the ground state's: a moment differs by 0.28 μB. So one of the two isn't converged, or they are in different states. For that reason its figures, which follow, don't count as the crystal's values. States at the Fermi level, per eV and per atom of each element: Ca 3d 0.665, Cu 3d 0.040 and Zn 3d 0.005. So the states there are 58% Ca 3d, 1% Cu 3d and 41% in other orbitals. The d shell of Ca is wide enough to take in part of its neighbours' states, so its share can be too high. All the states, of both spins, per eV and atom: 0.761 at the Fermi level. Below it they average 0.815 over 0.3 eV and 0.567 over 1.5 eV, and above it 1.005 and 0.855. Within 1.5 eV of the Fermi level, and averaged over about 0.1 eV, that density is highest (1.15) at +0.50 eV. It is lowest (0.27) at the lower end of that range.", "The remaining notes are on the crystal's structure and ground state.", "DFT often gives a metal weak moments that the real one lacks, so this one's may not be real."]}, "run_times": {"this_property": ["Our DFT code, r²SCAN single point with density of states, 8 runs (18 atoms, 9×9×9 k-mesh for the density of states, spin-polarised): from 3.7 min (5×5×5 k-mesh) to 26 min (8×8×8 k-mesh) on 16 vCPUs (Intel Xeon), summing to 86 min.", "Of these, the runs added for the analysis of the shells (methods run: r²SCAN) used 11 vCPU-hours.", "Of these, the runs added for the analysis of the Fermi level (methods run: r²SCAN) used 12 vCPU-hours.", "A calculation may also rest on runs that weren't added for it."]}}